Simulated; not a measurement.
{"formula": "TlNp2Cl7", "space_group": "C2/m", "property": "electric field gradients and quadrupole couplings", "method": {"name": "r²SCAN+U (U = 1 eV on Np)", "program": "dft", "known_error": "In our tests on 74 crystals, none a known magnet or with a U, 83 quadrupole couplings lay typically 10% from the measured ones, but small ones can be far off, and in four salts with nearly degenerate d orbitals Fe's Mössbauer splittings were mostly 1.6 to 3 times too large."}, "notes": ["The gradients are for atoms at rest. Vzz is the tensor's principal value of largest size. A coupling is the size of eQVzz/h, for the isotope's tabulated quadrupole moment Q (Stone, IAEA, INDC(NDS)-0833, 2021). A site's number counts its element's sites in the structure's order.", "Spin–orbit coupling is left out, which can move the gradients at and beside Tl and Np. In our tests it moved some heavy elements' by next to nothing, and Bi's in Bi₂Se₃ by over half.", "We haven't compared a gradient at Tl with measurement, so the known error doesn't cover it.", "The gradients are those of the magnetic state, whose order, uneven filling of the orbitals or slight distortion can give a site a gradient or an asymmetry that the structure's symmetry forbids. Where it makes a site's atoms differ, the largest is given. An NQR line leaves out the hyperfine field of that order, which would split it.", "The remaining notes are on the crystal's structure and ground state.", "The ground state's moments on neptunium are the spins alone, without the orbital moments that spin–orbit coupling brings. The real moments on neptunium, and their order, may be quite different, or they may vanish.", "With spin–orbit coupling a gap in r²SCAN+U is usually too narrow, so it needn't be nearer the real one than the gap without.", "r²SCAN+U can choose the wrong magnetic order, or give one to a crystal that really has none."], "caution": "Some of these results are doubtful; see the notes after them.", "values": {"sites": {"Tl": {"Vzz_1e21_V_per_m2": -13.1, "asymmetry": 0.83}, "Np": {"Vzz_1e21_V_per_m2": null}, "Cl1": {"Vzz_1e21_V_per_m2": 7.59, "asymmetry": 0.74, "Vzz_axis": "along a (towards a neighbouring Np)", "isotope": "35Cl", "quadrupole_coupling_size_MHz": 15.0, "highest_NQR_line_MHz": 8.16}, "Cl2": {"Vzz_1e21_V_per_m2": 6.86, "asymmetry": 0.26, "Vzz_axis": "along c (towards a neighbouring Np)", "isotope": "35Cl", "quadrupole_coupling_size_MHz": 13.6, "highest_NQR_line_MHz": 6.85}, "Cl3": {"Vzz_1e21_V_per_m2": -3.03, "asymmetry": 0.88, "Vzz_axis": "at 71° to its shortest bond (to Np)", "isotope": "35Cl", "quadrupole_coupling_size_MHz": 5.99, "highest_NQR_line_MHz": 3.36}}}, "structure": {"cell": {"a": 14.021, "b": 8.784, "c": 5.482, "beta": 99.3}, "sites": [["Tl", "2a", 0, 0, 0], ["Np", "4i", 0.3017, 0, 0.4906], ["Cl", "2d", 0, 0.5, 0.5], ["Cl", "4i", 0.2755, 0, 0.9831], ["Cl", "8j", 0.1362, 0.1922, 0.4218]], "relaxed_in": "r²SCAN+U (U = 1 eV on Np)", "starting_structure": "a calculated one from the Alexandria database"}, "ground_state": {"method": "r²SCAN+U", "program": "dft", "energy_above_hull_meV_per_atom": 73, "magnetic_order": "ferromagnetic", "kind_of_order_is_decided_in_this_method": false}, "notes_on_the_results": {"notes": ["In 10²¹ V/m², Vzz comes out as +9.04 (asymmetry 0.83) at Np. That isn't given as a value, since the f shell may be partly filled, and this calculation can't be relied on for which of its orbitals are filled.", "By Löwdin's projections, Cl1's p orbital along the axis of Vzz holds 1.71 electrons, and the two across it 1.87 each on average; Cl2's p orbital along the axis of Vzz holds 1.71 electrons, and the two across it 1.86 each on average; Cl3's p orbital along the axis of Vzz holds 1.86 electrons, and the two across it 1.78 each on average. These counts move charge from anions to cations, so they compare only between sites with like neighbours, and to about 0.03 electron. In our tests an imbalance of under 0.2 electron followed the gradient poorly.", "Where the asymmetry is near 1, Vzz's sign and axis say little.", "The remaining notes are on the crystal's structure and ground state.", "The magnetic order is undecided, since the lowest states are too close to rank with confidence.", "The gap depends on the order: in r²SCAN+U and on the same k-points, another state, with opposed spins and no net moment, has a gap that is 0.15 eV wider.", "The electrons with a U may settle in several states, and this is the lowest that a search found in this cell."]}, "run_times": {"this_property": ["r²SCAN+U single point with electric field gradients (10 atoms, 144 k-points, spin-polarised): 52 s on 16 vCPUs (Intel Xeon).", "r²SCAN+U single point (10 atoms, 144 k-points, spin-polarised): 60 s on 16 vCPUs (Intel Xeon).", "Together these used 30 vCPU-minutes."]}}